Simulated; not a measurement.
{"property": "core-level binding energies and their shifts (XPS)", "surface": "bare Si(100), with buckled dimers (p(2×2))", "species": "TiBr4 (titanium tetrabromide), after a reaction on the surface. It is split into Br3Ti (bonded to the surface's Si) and Br (bonded to the surface's Si). Within the adsorbate 1 Br–Ti bond opened.", "structure_from": "r²SCAN+rVV10 in our DFT code relaxed it, after a search with a learned potential. That search was for the whole adsorbate and met this product on the way, so other products may lie lower, and the barrier to it wasn't calculated. In that functional it lies at -2.42 eV from the clean slab and the free adsorbate.", "series": ["Core levels of the products of the adsorption of compounds of Ti on bare Si(100), with buckled dimers (p(2×2)), changing the ligands", "Core levels of the products of the adsorption of TiBr4 on Si(100), changing how the surface is ended"], "slab": "The slab was cut from the bulk crystal, with 7 atomic layers and an H-capped back. The lowest 2 layers and their H are held. Here its cell has 56 Si, 16 H, Ti and 4 Br in all, on 1.18 nm², which makes 0.85 of the added species per nm². The p(2×2) buckling stands in for the real face's closely related c(4×2).", "definition": "A binding energy is the energy that takes one electron out of that atom's core shell, with the other electrons relaxed and the nuclei held, as in the main line of an X-ray photoelectron spectrum (XPS). It counts from the clean face's vacuum level, with the substrate's own lines held where they are on the clean face, as spectra are aligned in practice. A measured spectrum counts from the sample's Fermi level, and so lies several eV lower, so it's the distances between the lines here, the substrate's included, that compare with one. A shift is this line less the other, so that a positive one is a higher binding energy. Its initial-state part is the change in the depth of the shell's Kohn–Sham level without a hole, and its final-state part is the rest, which is negative where the hole is better screened. Satellites, multiplets and vibrations are left out.", "method": "Plane-wave PAW DFT in VASP 6.6.1, in r²SCAN, HSE06 and PBEsol, all on that one structure, with a cutoff of 450 eV, real-space projectors, Gaussian smearing of 0.05 eV, a shifted 2×2 mesh, and the Coulomb kernel cut off across the vacuum. The PAW files are Si_GW, H, Ti_sv and Br_GW. Each energy is the difference of two self-consistent total energies, with and without the hole (ΔSCF). The hole is spherical and has no spin, and the rest of the core is frozen. The runs have no spin. The electron leaves the slab. Our own classical correction turns the thin slab, with a hole in every cell, into a thick solid with one hole. It treats the hole as a charge in a layered dielectric (after Komsa and Pasquarello, Phys. Rev. Lett. 110, 095505, 2013), whose permittivity is the slab's own answer to a field in r²SCAN. With a hole the bands' fillings are held, with few or no empty bands, so VASP's warnings of too few bands and of their order are expected. The energy is minimised until a step gains under 3 meV, or for at most 16 steps (twice, if those still gain over 30), in PBEsol from the ground state's orbitals, and then in each other functional from the last one's. That aims at the state which grows out of the ground state, though where the hole pulls an empty level down, electrons can drift into it. HSE06 took one point of that mesh, plus r²SCAN's change from there to the whole mesh. Charges are Bader's, from critic2, and count the hole's own. They're only a rough guide to a shift, since a hole makes its atom's basin swell, and the border between two atoms of one element moves easily. So a species' gain of Bader electrons overstates what the hole draws from the slab, most of all where its atom is bonded to the surface. A bond here is a distance within about 0.4 Å of the sum of two covalent radii.", "scale": "The calculation gives only differences, so each functional is made to match one measured line of each element, which no shift depends on: Ti 2p3/2 at 453.8 eV from the Fermi level in titanium (as given by the X-Ray Data Booklet), with HSE06 made to match r²SCAN on TiCl4 gas instead; Br 3d5/2 at 77.36 eV in HBr gas (as given by Beach, 1985); Si 2p3/2 at 107.1 eV in SiH4 gas (our estimate from the 107.3 eV that Ozaki et al., 2016 give for Si 2p, which we take for the doublet's centre). ", "known_errors": "Our lab check was on bare and ended faces of Si, Ge, diamond and SiC, small organic molecules on Si and Ge, and bare III–V faces. r²SCAN missed 31 measured shifts between two lines of one element in one sample by 0.12 eV on average, or 25% of their mean size (HSE06 by 0.12 eV and PBEsol by 0.14 eV), and by 0.6 at most, and had the right sign in 24 of the 25 of 0.2 eV or more. It missed 6 distances between lines of unlike elements by 0.17 eV on average, or 0.06% (HSE06 by 0.16 eV and PBEsol by 0.24 eV), and by 0.3 at most. In a change of those from one species or surface to another it missed by 0.23 eV, or 25% of the changes' mean size. That met our own marks. It had no case like this one, with such a species on this sort of substrate, so these values' errors may be larger. A transition metal's own line in a compound is less sure: r²SCAN missed 6 measured shifts of Ti, Cr, Fe and Co between gases by 0.45 eV on average, or 18% (HSE06 by 0.30 eV). The scale of Ti is set in a metallic crystal, and carries over to other materials less well. On such scales r²SCAN's binding energies of gases were off from measurements by -0.1 to +0.1 eV for Sn, -1.2 to -0.3 eV for Ti, -1.1 to -0.3 eV for Cr, +0.3 to +0.4 eV for Fe and +0.2 to +0.9 eV for Co (at most 0.3%), and no other element was tested. A distance between such a line and another element's has that error too, and shifts between like compounds should be surer. On the molecules by which we chose the PAW files, r²SCAN's shifts differed on average from those of all-electron PySCF, whose whole core relaxes, by 0.09 eV for Ti (3%; 3 molecules; 0.10 eV in the final-state part alone), 0.08 eV for Br (3%; 4 molecules; 0.01 eV in the final-state part alone) and 0.18 eV for Si (7%; 6 molecules; 0.11 eV in the final-state part alone). In tests on a few insulators and semiconductors, a line moved by 0.03 eV on average and 0.16 at most with the holes twice as far apart, at the same coverage (21 holes, in PBEsol); by 0.03 eV on average and 0.10 at most with a thicker slab (9 holes, in PBEsol); by 0.01 eV on average and 0.08 at most with a finer k-mesh (15 holes, in PBEsol); by 0.03 eV on average and 0.13 at most with a cutoff of 600 eV and exact projectors (9 holes, in r²SCAN). No shift of a surface species from a free molecule was checked against measurements, and such a one also has the error of the face's vacuum level. The lines are for this coverage, and include the field of the species in the other cells. In three PBEsol tests outside metals, a quarter of the coverage moved a line by 0.14 to 0.37 eV, or 14 to 27% of the species' change to the vacuum level. A line also depends on its structure: bonds 0.02 Å shorter moved one molecule's Hf 4f by 0.22 eV.", "substrate": {"about": "Its own lines are of a hole on one atom near the clean slab's middle, which is only 4 Å under its outermost atoms, moved by their initial-state shifts to the mean of that element's atoms there.", "binding_energy_eV": {"Si 2p3/2": {"r²SCAN": 104.24, "HSE06": 104.29, "PBEsol": 104.34}}, "standard_deviation_of_those_atoms'_levels_in_r²SCAN_eV": {"Si": 0.17}, "electronic_permittivity_in_the_slab's_middle_in_r²SCAN": 13.1, "change_of_the_vacuum_level_from_the_clean_face's_in_r²SCAN_eV": 0.06}, "lines": [{"line": "Ti 2p3/2", "atom": "Ti1", "which_is": "Ti in Br3Ti, bonded to 3 Br, and to 4 Si of the surface", "atoms_like_it_with_itself": 1, "bond_lengths_ang": {"Br": [2.35, 2.61, 2.63], "surface Si": [2.54, 2.74, 2.95, 3.1]}, "height_over_the_clean_face's_outermost_heavy_atom_ang": 1.4, "doubt": "Its energy was slow to settle, probably as electrons drifted into a level that the hole pulls down. So every functional's value may include some or all of that transfer, and a measured line may be split, or lie higher. ", "binding_energy_eV": {"r²SCAN": 460.7, "HSE06": 460.55, "PBEsol": 460.39}, "shifts": [{"from": "free TiBr4's Ti bonded to 4 Br", "eV": {"r²SCAN": -3.44, "HSE06": -3.54, "PBEsol": -3.37}, "initial-state_part_in_r²SCAN_eV": -0.4, "final-state_part_in_r²SCAN_eV": -3.04}], "in_r²SCAN": {"bader_charge_without_and_with_the_hole_e": [1.57, 1.21], "species'_gain_of_bader_electrons_with_the_hole": 0.99, "correction_for_the_hole's_images_already_included_eV": 2.44}}, {"line": "Br 3d5/2", "atom": "Br2", "which_is": "Br in Br3Ti, bonded to Ti, and to Si of the surface", "atoms_like_it_with_itself": 2, "bond_lengths_ang": {"Ti": [2.63], "surface Si": [2.37]}, "height_over_the_clean_face's_outermost_heavy_atom_ang": 1.6, "binding_energy_eV": {"r²SCAN": 74.92, "HSE06": 74.95, "PBEsol": 74.81}, "shifts": [{"from": "free TiBr4's Br bonded to Ti", "eV": {"r²SCAN": -1.12, "HSE06": -1.13, "PBEsol": -1.23}, "initial-state_part_in_r²SCAN_eV": 0.75, "final-state_part_in_r²SCAN_eV": -1.87}], "in_r²SCAN": {"bader_charge_without_and_with_the_hole_e": [-0.61, 0.0], "species'_gain_of_bader_electrons_with_the_hole": 0.3, "correction_for_the_hole's_images_already_included_eV": 2.6}}, {"line": "Br 3d5/2", "atom": "Br3", "which_is": "Br, bonded to Si of the surface", "atoms_like_it_with_itself": 1, "bond_lengths_ang": {"surface Si": [2.27]}, "height_over_the_clean_face's_outermost_heavy_atom_ang": 1.8, "binding_energy_eV": {"r²SCAN": 73.97, "HSE06": 73.92, "PBEsol": 73.92}, "shifts": [{"from": "free TiBr4's Br bonded to Ti", "eV": {"r²SCAN": -2.08, "HSE06": -2.16, "PBEsol": -2.13}, "initial-state_part_in_r²SCAN_eV": -0.58, "final-state_part_in_r²SCAN_eV": -1.5}], "in_r²SCAN": {"bader_charge_without_and_with_the_hole_e": [-0.69, 0.02], "species'_gain_of_bader_electrons_with_the_hole": 0.18, "correction_for_the_hole's_images_already_included_eV": 2.67}}, {"line": "Br 3d5/2", "atom": "Br4", "which_is": "Br in Br3Ti, bonded to Ti", "atoms_like_it_with_itself": 1, "bond_lengths_ang": {"Ti": [2.35]}, "height_over_the_clean_face's_outermost_heavy_atom_ang": 3.7, "doubt": "Its energy was slow to settle, probably as electrons drifted into a level that the hole pulls down. So every functional's value may include some or all of that transfer, and a measured line may be split, or lie higher. ", "binding_energy_eV": {"r²SCAN": 73.96, "HSE06": 74.04, "PBEsol": 73.92}, "shifts": [{"from": "free TiBr4's Br bonded to Ti", "eV": {"r²SCAN": -2.08, "HSE06": -2.04, "PBEsol": -2.13}, "initial-state_part_in_r²SCAN_eV": -0.23, "final-state_part_in_r²SCAN_eV": -1.85}], "in_r²SCAN": {"bader_charge_without_and_with_the_hole_e": [-0.48, 0.11], "species'_gain_of_bader_electrons_with_the_hole": 0.5, "correction_for_the_hole's_images_already_included_eV": 2.88}}, {"line": "Si 2p3/2", "atom": "Si5", "which_is": "surface Si bonded to 3 Si, and to Br and Ti of the species", "atoms_like_it_with_itself": 2, "bond_lengths_ang": {"Si": [2.32, 2.35, 2.4], "species Br": [2.37], "species Ti": [3.1]}, "height_over_the_clean_face's_outermost_heavy_atom_ang": -0.6, "binding_energy_eV": {"r²SCAN": 105.03, "HSE06": 105.15, "PBEsol": 105.05}, "shifts": [{"from": "the substrate's own line", "eV": {"r²SCAN": 0.79, "HSE06": 0.85, "PBEsol": 0.71}, "initial-state_part_in_r²SCAN_eV": 0.73, "final-state_part_in_r²SCAN_eV": 0.06}], "in_r²SCAN": {"bader_charge_without_and_with_the_hole_e": [0.09, -0.85], "range_of_the_like_atoms'_initial-state_shifts_from_this_one_eV": [0.0, 0.12], "correction_for_the_hole's_images_already_included_eV": 2.48}}, {"line": "Si 2p3/2", "atom": "Si6", "which_is": "surface Si bonded to 3 Si, and to Br of the species", "atoms_like_it_with_itself": 1, "bond_lengths_ang": {"Si": [2.36, 2.38, 2.45], "species Br": [2.27]}, "height_over_the_clean_face's_outermost_heavy_atom_ang": -0.2, "binding_energy_eV": {"r²SCAN": 104.8, "HSE06": 104.86, "PBEsol": 104.85}, "shifts": [{"from": "the substrate's own line", "eV": {"r²SCAN": 0.56, "HSE06": 0.57, "PBEsol": 0.51}, "initial-state_part_in_r²SCAN_eV": 0.47, "final-state_part_in_r²SCAN_eV": 0.09}], "in_r²SCAN": {"bader_charge_without_and_with_the_hole_e": [0.53, -0.65], "correction_for_the_hole's_images_already_included_eV": 2.49}}, {"line": "Si 2p3/2", "atom": "Si7", "which_is": "surface Si bonded to 3 Si, and to Ti of the species", "atoms_like_it_with_itself": 2, "bond_lengths_ang": {"Si": [2.37, 2.4, 2.43], "species Ti": [2.74]}, "height_over_the_clean_face's_outermost_heavy_atom_ang": -0.1, "binding_energy_eV": {"r²SCAN": 104.06, "HSE06": 104.17, "PBEsol": 104.18}, "shifts": [{"from": "the substrate's own line", "eV": {"r²SCAN": -0.19, "HSE06": -0.12, "PBEsol": -0.16}, "initial-state_part_in_r²SCAN_eV": 0.0, "final-state_part_in_r²SCAN_eV": -0.19}], "in_r²SCAN": {"bader_charge_without_and_with_the_hole_e": [-0.12, -1.21], "range_of_the_like_atoms'_initial-state_shifts_from_this_one_eV": [0.0, 0.16], "correction_for_the_hole's_images_already_included_eV": 2.47}}], "agreement_of_the_functionals": {"shifts_whose_sign_they_agree_on": 7, "shifts_whose_sign_they_disagree_on": 0, "their_mean_span": "0.10 eV, or 7% of the shifts' mean size"}, "clean_face's_top_atoms'_binding_energies_in_r²SCAN_eV": ["Si bonded to 3 Si, 0.0 Å deep: 103.74", "Si bonded to 4 Si, 1.5 Å deep: 104.27", "Si bonded to 3 Si, 0.7 Å deep: 104.46"], "structure": {"about": "In Å, with z along the outward normal. The atoms with lines are numbered, and the rest of the species and the slab's nearest atoms follow.", "cell_ang": [[10.872, 0.0, 0.0], [0.0, 10.872, 0.0], [0.0, 0.0, 23.0]], "atoms": ["Ti1 0.00 0.00 0.00", "Br2 -2.62 0.11 0.24", "Br3 2.44 -5.43 0.34", "Br4 0.10 0.69 2.25", "Si5 -2.30 -0.68 -1.97", "Si6 3.21 -6.20 -1.64", "Si7 -0.51 -2.22 -1.52", "Br 2.52 -0.64 0.16", "Si -1.34 1.13 -3.06", "Si -4.19 -1.70 -2.91", "Si 1.36 -7.10 -2.81", "Si 1.15 -1.53 -3.07", "Si 2.15 0.26 -2.01", "Si 4.09 -4.35 -2.85", "Si -1.45 -4.08 -2.76", "Si 4.91 -7.92 -1.30", "Si 0.38 1.92 -1.62", "Si -2.77 -2.89 -4.36", "Si -0.09 -0.19 -4.52", "Si 5.34 -5.63 -4.36", "Si 2.61 2.53 -4.37", "Si 4.02 1.40 -2.88"]}, "run_times": ["the ground state of a slab in VASP, in PBEsol and then r²SCAN, with its answer to a field (77 atoms): 688 s on 16 vCPUs (AMD EPYC).", "the ground state of a slab in VASP, in PBEsol and then r²SCAN and then HSE06 (77 atoms): 798 s on 16 vCPUs (AMD EPYC).", "a core hole of a slab in VASP, in PBEsol and then r²SCAN, 7 runs (77 atoms): 226 to 388 s each on 16 vCPUs (AMD EPYC, Intel Xeon).", "a core hole of a slab in VASP, in PBEsol and then r²SCAN and then HSE06, 7 runs (77 atoms): 388 to 658 s each on 16 vCPUs (AMD EPYC)."]}